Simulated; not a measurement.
{"formula": "Pd4AuTe", "space_group": "Cmmm", "property": "plasma frequency and Fermi velocity", "method": {"name": "r²SCAN", "program": "The DFT code and BoltzTraP2 26.3.1", "known_error": "In our tests on 28 metals, its plasma frequencies missed the measured ones by 13% in the median and were mostly too high, most of all in the magnets Fe and FeSn, at 1.7 and 2.6 times the measured."}, "notes": ["BoltzTraP2 interpolated the bands from 1478 irreducible k-points. The sums over the Fermi surface are at 300 K, without spin–orbit coupling. The plasma frequency is Drude's, unscreened. All electrons are taken to have one mean free path λ, which isn't calculated. Correlations that make electrons heavier are left out."], "structure": {"cell": {"a": 4.827, "b": 8.595, "c": 4.816}, "sites": [["Pd", "4i", 0, 0.3353, 0], ["Pd", "4j", 0, 0.163, 0.5], ["Au", "2a", 0, 0, 0], ["Te", "2c", 0.5, 0, 0.5]], "relaxed_in": "r²SCAN", "starting_structure": "a calculated one from the Alexandria database"}, "values": {"plasma_frequency_eV": 4.84, "rms_fermi_velocity_1e5_m_per_s": 5.82, "resistivity_times_mean_free_path_1e-16_ohm_m2": 12.8, "lowest_plasma_frequency_eV": 4.54, "highest_plasma_frequency_eV": 5.37, "resistivity_times_mean_free_path_along_best_axis_1e-16_ohm_m2": 10.5, "resistivity_times_mean_free_path_along_worst_axis_1e-16_ohm_m2": 14.5}, "ground_state": {"method": "r²SCAN", "program": "dft", "energy_above_hull_meV_per_atom": 51, "magnetic_order": "none"}, "notes_on_the_results": {"notes": ["The plasma frequency is 5.37 eV along c, 4.54 along b and 4.54 along a, with a root mean square of 4.84. On their own k-mesh, these sums have 0.44 states per eV and atom at the Fermi level.", "The resistivity times λ is 10.5 × 10⁻¹⁶ Ω m² along c, 14.1 along b and 14.5 along a, with a harmonic mean of 12.8.", "The remaining notes are on the crystal's structure and ground state.", "The crystal's relaxation began in space group C2/m with 6 atoms in the primitive cell, and ended within 0.03 Å of the higher symmetry of space group Cmmm."]}, "run_times": {"this_property": ["r²SCAN single point with band energies (6 atoms, 448 k-points, bands at 215 k-points): 25 s on 4 vCPUs (AMD EPYC).", "r²SCAN single point with band energies, 4 runs (6 atoms, 448 k-points): from 10 s (bands at 556 k-points) to 20 s (bands at 1,478 k-points) on 16 vCPUs (AMD EPYC), summing to 53 s.", "BoltzTraP2, band interpolation and Boltzmann transport, 3 runs (6 atoms, 5 bands): from 7 s (215 irreducible k-points) to 14 s (1,478 irreducible k-points) on 4 vCPUs (AMD EPYC), summing to 30 s.", "Together these used 18 vCPU-minutes."]}}